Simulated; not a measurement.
{"formula": "Sc2Cu2Zn3", "space_group": "C2/m", "property": "surface energy and work function", "of": {"face": "(0 1 0)", "termination": "Sc2Cu2Zn3, with Sc2Cu2Zn3 at 2.06 Å beneath it as cut"}, "method": {"name": "r²SCAN on a slab", "program": "dft", "known_error": "In our r²SCAN tests, work functions were 0.2 eV too low on average and up to 0.7 (37 faces of 16 crystals), and five elements' mean surface energies within 21% of measurement; compounds' are untested."}, "notes": ["The surface stress is rough: in our test on one face of a metal, it went from 0.8 to 1.9 N/m with the mesh and the thickness.", "The cut breaks 22.5 Sc–Zn (2.92 to 3.07 Å), 15.0 Cu–Zn (2.53 to 2.59 Å), 7.5 Sc–Cu (2.78 Å), 3.8 Sc–Sc (3.50 Å) and 3.8 Zn–Zn (3.01 Å) bonds per nm², for the two new faces together.", "The slab is bare and stoichiometric. A learned potential (PET-OMat) chose its cut and starting positions, from which r²SCAN relaxed it. A reconstruction may have been missed, and no other thickness was tried."], "values": {"surface_energy_J_per_m2": 1.6, "work_function_eV": 4.19, "tensile_surface_stress_averaged_over_directions_N_per_m": 0.7, "outer_atoms_move_out_from_slab_middle_A": {"Sc": -0.13, "Cu": -0.03, "Zn": -0.05}}, "structure": {"cell": {"a": 9.038, "b": 4.129, "c": 6.35, "beta": 111.79}, "sites": [["Sc", "4i", 0.3568, 0, 0.2282], ["Cu", "4i", 0.355, 0, 0.7947], ["Zn", "2a", 0, 0, 0], ["Zn", "4i", 0.1196, 0, 0.4354]], "relaxed_in": "r²SCAN", "starting_structure": "a calculated one from the Alexandria database", "slab": {"atoms": 42, "thickness_A": 12.4, "surface_cell": {"a": 6.35, "b": 8.91, "gamma": 109.6}}}, "ground_state": {"method": "r²SCAN", "program": "dft", "energy_above_hull_meV_per_atom": 18, "magnetic_order": "none"}, "run_times": {"this_property": ["The learned potential PET-OMat, first guess at the structure, which DFT may not use (7 atoms): 9 s on 4 vCPUs (AMD EPYC).", "The learned potential PET-OMat, screening and relaxations of candidate slabs, 3 runs (at most 112 atoms): from 36 s (1 face) to 3.4 min (14 faces) on 16 vCPUs (AMD EPYC), summing to 4.8 min.", "r²SCAN relaxation in a fixed cell, 6 runs (cell with vacuum): from 60 s (21 atoms, 81 k-points, 4 steps) to 5.3 min (56 atoms, 27 k-points, 5 steps) on 16 vCPUs (Intel Xeon), summing to 13 min.", "r²SCAN single point, 11 runs: from 37 s (7 atoms, 2,156 k-points) to 3.4 min (56 atoms, 70 k-points, cell with vacuum) on 16 vCPUs (Intel Xeon), summing to 18 min.", "Together these used 9.6 vCPU-hours.", "These runs were for 6 cuts of its faces together."]}}